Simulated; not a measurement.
{"step": "CNH2* → CNH* + H*", "face": "HfSi(210)", "about": "Part of a network of reactions for the thermal atomic layer deposition of HfSi on itself. The slab was cut from the crystal at rev-vdW-DF2's lattice (a = 6.878, b = 3.778, c = 5.234 Å), and is 6.0 Å thick, with its lowest 42% of atoms held and Si outermost. In rev-vdW-DF2 it had the lowest surface energy of 39 endings of 9 low-index faces that aren't polar, each in its smallest cell, at chemical potentials midway between those of the film's equilibria with its two neighbouring solids. In rev-vdW-DF2's tests of this slab with Cl, CO and an adatom, a finer k-mesh than the energies' moved an energy of adsorption by up to 0.004 eV (0.2%), a wider cell (where the site was the same) by 0.009 eV (0.5%), and more held layers by 0.07 eV (4.1%), where the percentages are of those energies' mean size.", "method": "Plane-wave PAW DFT in our DFT code. rev-vdW-DF2 made the structures and vibrations, from starts that learned potentials proposed, and r²SCAN+rVV10, optB88-vdW and RPBE are single points on those structures. optB88-vdW is close kin to rev-vdW-DF2, so their agreement shows little, and RPBE has no dispersion, so it binds large fragments too weakly. A star marks what is adsorbed. Each fragment is alone in its cell on a clean face, where a film that grows is crowded and rough. Energies are electronic, with no zero-point energy unless they say so. The slab is Hf24Si24, with its lowest 20 atoms held, in a cell of 1.07 nm² by 22.5 Å, with a dipole correction. Its k-mesh is 2×2 shifted for structures and 3×3 for energies, which are extrapolated from a Gaussian smearing of 0.2 eV. Each energy had a search for lower electronic states. rev-vdW-DF2's also tested for a magnet, and the other methods have spin only where it found one. Wavenumbers are with the slab held still, so by the reduced mass the stretch of a bond to one of its atoms is too low, by up to about half where that atom is much the lighter. Reactants and products are each at their lowest found, and apart, from runs that aren't among those timed here. Atoms count as bonded within 1.22 times the sum of their covalent radii plus 0.1 Å, and hollows of different stacking aren't told apart.", "search": "The learned potential PET-MAD began 18 scans and 40 guesses with the bonds half made, and refined the lowest, which it also tried at 24 other places. Another learned potential climbed from 32 copies of the lowest tops. DFT tried 2 of the lowest paths, and a lower one may exist. Moves between sites and conformers are taken to be faster than the step. One calculator jumped between all these structures, which is the likely cause of any warning on its trajectory's energy.", "known_errors": ["Against 15 barriers of small molecules on Ru, Rh, Ir and NiAl, derived from measurements (three are those of functionals that match molecular beams, one of them RPBE), the mean absolute error was 0.41 eV (46% of the mean size) in rev-vdW-DF2, 0.50 (55%) in r²SCAN+rVV10, 0.35 (39%) in optB88-vdW and 0.16 (18%) in RPBE. On average rev-vdW-DF2 put the 7 from the gas 0.56 eV (77%) too low, the 5 splittings on the surface 0.29 eV (31%) too low and the 3 recombinations 0.28 eV (22%) too high. In rev-vdW-DF2, 29 differences between them of over 0.2 eV (0.87 on average) were 58% off, and 86% had the right sign. So rev-vdW-DF2 missed our pass mark (0.2 eV and 25%, with differences under 50% off and 85% right in sign). RPBE met it. Trends between faces are barely tested. No measured case had a halogen, a precursor or a large ligand, or was on Mo or a silicide.", "A random 162 steps were searched again on PET-MAD alone, about three times as hard and from another seed. In rev-vdW-DF2 its top was over 0.1 eV lower (about 14% of a typical barrier) in 24, and that much higher in 11. Only 10 of the lower ones were converged saddles that lead to the products, and those were at most 0.5 eV lower.", "As a test of the program alone, VASP made r²SCAN+rVV10 single points on the same structures for 1099 steps of smaller fragments without spin. Its barriers differed from our DFT code's by a mean 0.004 eV (0.6% of their mean size), and by at most 0.03."], "outcome": "The top is a saddle that was converged on DFT's forces, with a negative curvature along its mode. DFT relaxations from its two sides gave the structures before and after it. Those could stop at 0.05 eV/Å, so either may be a shelf and no true minimum.", "top_above_the_reactants_eV": {"rev-vdW-DF2": 1.16, "r²SCAN+rVV10": 1.26, "optB88-vdW": 1.2, "RPBE": 1.19, "range": "0.10 eV, 8% of their mean size (0.10 eV without RPBE)"}, "reaction_energy_eV": {"rev-vdW-DF2": 0.16, "r²SCAN+rVV10": 0.25, "optB88-vdW": 0.17, "RPBE": 0.37, "range": "0.21 eV, 88% of their mean size (0.09 eV without RPBE)", "signs": "agree"}, "rates": {"about": "By transition-state theory, at kT/h over the highest in free energy of the top and the two sides, with no tunnelling, diffusion or count of equivalent paths. Where two fragments meet, a constant is per site, and is to be multiplied by both coverages. The adsorbate's atoms vibrate harmonically on a rigid slab, with imaginary modes and those under 50 cm⁻¹ raised to that, which understates the entropy of what is loosely bound.", "°C": [200, 300, 400], "forward": {"rev-vdW-DF2_zero_point_change_to_the_top_eV": -0.24, "rev-vdW-DF2_prefactor_over_the_top_at_300_°C_per_s": "1.4e+13", "log10_rate_constant_per_s": {"rev-vdW-DF2": [3.3, 5.1, 6.4], "r²SCAN+rVV10": [2.2, 4.2, 5.6], "optB88-vdW": [2.8, 4.7, 6.1], "RPBE": [2.9, 4.8, 6.1], "range": [1.1, 0.9, 0.8], "range_without_RPBE": [1.1, 0.9, 0.8]}}, "backward": {"rev-vdW-DF2_zero_point_change_to_the_top_eV": -0.07, "rev-vdW-DF2_prefactor_over_the_top_at_300_°C_per_s": "1.5e+13", "log10_rate_constant_per_s": {"rev-vdW-DF2": [3.3, 5.1, 6.3], "r²SCAN+rVV10": [3.1, 4.9, 6.2], "optB88-vdW": [3.0, 4.8, 6.1], "RPBE": [5.1, 6.6, 7.6], "range": [2.1, 1.8, 1.5], "range_without_RPBE": [0.3, 0.3, 0.2]}}}, "in_rev-vdW-DF2": {"apart": {"CNH2*": "C to 2 Hf and 1 Si; N to 1 Hf", "CNH*": "C to 2 Hf and 1 Si; N to 2 Hf", "H*": "H to 2 Hf"}, "along_the_path": {"before": {"eV_against_the_top_on_the_structures_mesh": -1.18, "parting_N2–H3_Å": 1.02, "bonded": "C to 2 Hf and 1 Si; N to 1 Hf"}, "top": {"eV_against_the_top_on_the_structures_mesh": 0.0, "parting_N2–H3_Å": 1.55, "bonded": "C to 2 Hf and 1 Si; N to 1 Hf; H to 1 Hf"}, "after": {"eV_against_the_top_on_the_structures_mesh": -0.65, "parting_N2–H3_Å": 2.55, "bonded": "C to 2 Hf; N to 1 Hf; H to 2 Hf"}}, "at_the_top": {"bonds_to_the_slab_Å": {"C1–Si(s)": [1.97], "C1–Hf(s)": [2.19, 2.35], "N2–Hf(s)": [2.45], "H3–Hf(s)": [2.05]}, "own_bonds_Å": {"C1–N2": 1.34, "N2–H4": 1.03}, "bader_charge_e": -1.55, "bader_charges_e": {"C1": -0.66, "N2": -1.1, "H3": -0.16, "H4": 0.36}, "work_function_eV": {"clean": 4.4, "with_it": 4.39}, "d_band_centre_of_the_bonded_atoms_when_clean_eV": 1.42, "largest_move_of_a_slab_atom_Å": 0.18, "wavenumbers_cm-1": "1194i 200 273 355 372 454 594 675 1075 1259 1301 3269", "structure_Å": "C1 0.00 0.00 0.88; N2 0.99 -0.58 1.56; H3 2.33 -0.59 0.78; H4 0.77 -1.49 2.00; Hf(s) 1.17 -1.13 -0.82; Hf(s) -1.81 0.25 -0.33; Si(s) 0.46 1.71 0.01"}}, "run_times": ["a search for a fragment's poses with the learned potential PET-MAD (52 atoms): 66 s on 16 vCPUs (AMD EPYC).", "a search for a step's saddles with the learned potential PET-MAD (52 atoms): 764 s on 16 vCPUs (Intel Xeon).", "rev-vdW-DF2 search for a saddle and its ends in our DFT code, with the learned potential PET-MAD choosing the steps (52 atoms): 1,200 s on 16 vCPUs (Intel Xeon).", "rev-vdW-DF2 relaxation of a slab in our DFT code (48 atoms): 69 s on 16 vCPUs (Intel Xeon).", "rev-vdW-DF2 single point on a slab in our DFT code, with a search for lower electronic states, 3 runs (48 to 52 atoms): 25 to 290 s each on 16 vCPUs (Intel Xeon).", "r²SCAN+rVV10 single point on a slab in our DFT code, with a search for lower electronic states, 2 runs (48 to 52 atoms): 90 to 143 s each on 16 vCPUs (AMD EPYC).", "optB88-vdW single point on a slab in our DFT code, with a search for lower electronic states, 2 runs (48 to 52 atoms): 50 to 108 s each on 16 vCPUs (AMD EPYC, Intel Xeon).", "RPBE single point on a slab in our DFT code, with a search for lower electronic states, 2 runs (48 to 52 atoms): 24 to 44 s each on 16 vCPUs (AMD EPYC).", "searches for saddles and their ends with a learned potential, and not DFT (52 atoms): 16 s on one shared H100.", "rev-vdW-DF2 force constants of an adsorbate by finite differences in our DFT code (52 atoms): 374 s on 16 vCPUs (AMD EPYC)."]}